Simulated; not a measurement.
{"formula": "Li2IrAgH6", "space_group": "P-3m1", "property": "spin–orbit splittings at the band edges", "method": {"name": "r²SCAN with spin–orbit coupling", "program": "dft", "known_error": "In our tests on 11 semiconductors with no atom heavier than tellurium, r²SCAN's split-off energies were typically 5% under the measured ones (in Carrier and Wei, arXiv:cond-mat/0403409), while its gaps are usually too narrow, and its spin splittings have had only one test against measurement (Sakano et al., arXiv:1205.3005)."}, "notes": ["The bands, and so the gap, were made self-consistent with spin–orbit coupling, with no atom moved.", "The crystal has an inversion, which with time reversal keeps every level twofold, so no band's spins are split.", "The remaining notes are on the crystal's structure and ground state.", "The gap in r²SCAN is typically 20 to 30% too narrow, by our tests.", "With spin–orbit coupling a gap in r²SCAN is usually too narrow, so it needn't be nearer the real one than the gap without."], "structure": {"cell": {"a": 4.78, "c": 5.417}, "sites": [["Li", "2d", "1/3", "2/3", 0.0956], ["Ir", "1a", 0, 0, 0], ["Ag", "1b", 0, 0, 0.5], ["H", "6i", 0.1645, 0.8355, 0.8225]], "relaxed_in": "r²SCAN", "starting_structure": "a calculated one from the Alexandria database"}, "values": {"r²SCAN_gap_without_the_coupling_eV": 2.32, "r²SCAN_gap_with_the_coupling_eV": 2.14, "valence_top_at": "A", "conduction_bottom_at": "L", "valence_spin_splitting_meV": 0, "valence_spin_splitting_coefficient_α_eV_Å": 0, "conduction_spin_splitting_meV": 0, "conduction_spin_splitting_coefficient_α_eV_Å": 0}, "ground_state": {"method": "r²SCAN", "program": "dft", "energy_above_hull_meV_per_atom": 41, "magnetic_order": "none"}, "notes_on_the_results": {"notes": ["Without the coupling, neither edge is a threefold level that lies clear of the other bands, so no split-off energy is given."]}, "run_times": {"this_property": ["r²SCAN+SOC single point with band energies (10 atoms, 5×5×5 k-mesh, with a search for the band edges over many further k-points): 11 s on 16 vCPUs (Intel Xeon)."]}}